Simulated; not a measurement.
{"material": "Pnma SrRuO₃(100) on Pm-3m ThTe(110)", "family": "joints between two conductors", "design": {"substrate": "ThTe", "film": "SrRuO3", "fit": 1}, "method": "One abrupt interface between two stoichiometric slabs in vacuum, at 0 K, with the film strained to the substrate. Indices are on the axes of each space group's standard setting. Each crystal was relaxed beforehand in r²SCAN+rVV10 in VASP. The learned potential PET-MAD ranked its faces and endings, and with D3 chose the arrangement, and but for magnetic metals and some other magnets set the film's thinning and inner displacements and each slab's far face, which DFT holds as they are. r²SCAN+rVV10 in our DFT code (PAW, 480 eV, dipole correction) relaxed up to 6 Å on each side of the interface, and the same atoms of each slab alone, for up to three pairs of endings. The values are those of the pair with the highest work of separation less the cost of its two cuts, which is the potential's less what the bare slabs gain in DFT.", "check_against_measurements": {"summary": "The works were compared with published values for 30 pairs. The 6 pairs of solid elements, whose values rest on estimated surface energies, were 0.27 J/m² off (root mean square), but the 24 of a metal on a carbide, nitride or boride, mostly measured as liquid drops and then raised by 28% (the median by which the solid metals' calculated surface energies exceed their liquids' measured surface tensions), were 1.3 J/m² too high on average, and their differences hardly beat predicting none (1.15 against 1.26 J/m²). The work functions of 41 faces, nearly all of elements, were 0.31 eV off, and 0.11 eV too low on average. Works between other compounds, and the distance, are unchecked. About a fifth of the library was added after this comparison: most of its magnets, ordered alloys and semimetals, every crystal of over 24 atoms, and those with Pr, Nd or a noble gas.", "properties": {"work of separation": {"bar": "missed, with an error in a change of 1.18 J/m², against a bar of 0.45 and 1.44 for predicting no change", "least_change_taken_as_resolved": "1.45 J/m²"}, "contact potential": {"bar": "missed, with an error in a change of 0.41 eV, against a bar of 0.30 and 0.82 for predicting no change", "least_change_taken_as_resolved": "0.45 eV"}}}, "warnings": ["Nothing tests how far the two crystals would react in time, or whether this interface could be grown. Other faces, endings or oxygen contents can give very different values."], "caution": "Some of these results are doubtful; see the notes after them.", "substrate": {"formula": "ThTe", "space_group": "Pm-3m", "lattice_lengths_A": [3.852, 3.852, 3.852], "face": "(110)", "cells_in_the_ending": 1, "outer_planes_before_relaxing": "ThTe, ThTe at 2.7 Å", "on_the_relaxed_bare_face": "each element's outermost atom lies at a depth of 0.0 Å for Te and 0.3 Å for Th", "bare_work_function_eV": 2.65}, "film": {"formula": "SrRuO3", "space_group": "Pnma", "lattice_lengths_A": [5.531, 7.848, 5.568], "face": "(100)", "cells_in_the_ending": 1, "outer_planes_before_relaxing": "O₂, Sr₂Ru₂O₂ at 1.2 Å, O₂ at 2.4 Å, O₂ at 2.8 Å", "on_the_relaxed_bare_face": "each element's outermost atom lies at a depth of 0.0 Å for O, 0.9 Å for Sr and 1.0 Å for Ru", "note": "The lattice lengths are the unstrained crystal's, and the bare levels the strained film's.", "bare_work_function_eV": 5.02}, "fit": "1 cell of SrRuO₃(100) on 2 of ThTe(110), with [001] along [1-10], in 42.0 Å² and 70 atoms; the film is strained by −1.8% and −2.2% in the plane and +2.2% along its normal", "values": {"work_of_separation_J_per_m2": 3.72, "shortest_distance_across_A": 2.19, "contact_potential_eV": 2.37}, "standard_errors": {}, "definitions": {"work_of_separation_J_per_m2": "The energy to part the interface into two relaxed slabs, with the film still strained.", "shortest_distance_across_A": "The shortest distance between an atom of the substrate and one of the film.", "contact_potential_eV": "The film's work function less the substrate's, on the bare faces that join."}, "search": ["the learned potential PET-MAD, with D3's dispersion, relaxed 30 placings of 3 pairs of endings, and has a work of separation of 3.47 J/m² for this one", "ThTe ends, before relaxing and in one cell of its face, in ThTe, ThTe at 2.7 Å", "SrRuO₃ ends, before relaxing and in one cell of its face, in O₂, Sr₂Ru₂O₂ at 1.2 Å, O₂ at 2.4 Å, O₂ at 2.8 Å", "in the search, ferromagnetic SrRuO₃ kept its bulk's structure throughout"], "other_endings": ["in the same DFT with SrRuO₃ ending in O, O at 0.3 Å, Sr₂Ru₂O₂ at 1.5 Å, O₂ at 2.8 Å (the cut goes through a plane of O₂, and leaves it partly filled, with O), which ranks 0.56 J/m² behind: contact potential +2.29 eV and work of separation 3.15 J/m², with a bare work function of 4.94 eV for SrRuO₃ and O–Th nearest across (its joined cell's furthest atom, of Th, moved 0.97 Å)", "in the same DFT with SrRuO₃ ending in SrRu₂O₂, O₂ at 1.2 Å, O₂ at 1.6 Å, Sr₂Ru₂O₂ at 2.8 Å (the cut goes through a plane of Sr₂Ru₂O₂, and leaves it partly filled, with SrRu₂O₂), which ranks 0.86 J/m² behind: contact potential +0.64 eV and work of separation 3.32 J/m², with a bare work function of 3.29 eV for SrRuO₃ and O–Th nearest across (its joined cell's furthest atom, of O, moved 0.53 Å)"], "bonding": "shortest distance across 2.19 Å (O–Th, the film's atom first); contacts within 1.17 times their covalent radii and 0.7 Å of both atoms' shortest: O–Th 14.3 per nm² at 2.19–2.32 Å, Ru–Th 4.8 per nm² at 2.89 Å", "structure": {"cell_A": [[0.0, 5.448, 0.0], [-7.704, 0.0, 0.0], [0.0, 0.0, 40.32]], "symbols": "Th Te Th Te Th Te Th Te Th Te Th Te Th Te Th Te Th Te Th Te O O Sr O Ru Ru O Sr O O O O Sr O Ru Ru O Sr O O O O Sr O Ru Ru O Sr O O O O Sr O Ru Ru O Sr O O O O Sr O Ru Ru O Sr O O", "substrate_atoms": 20, "positions_from_the_learned_potential_A": [[-3.87, 0.01, 7.09], [-1.94, 2.73, 6.75], [-3.86, 2.73, 9.57], [-1.93, 0.0, 9.63], [-3.85, 0.0, 12.31], [-1.93, 2.72, 12.31], [-3.85, 2.71, 14.98], [-1.91, 5.43, 14.98], [-3.86, 4.96, 18.76], [-1.95, 2.66, 17.56], [-0.01, 0.01, 7.09], [-5.79, 2.73, 6.75], [-0.01, 2.73, 9.57], [-5.78, 0.0, 9.63], [0.0, 0.0, 12.31], [-5.78, 2.72, 12.31], [-0.0, 2.73, 14.97], [-5.78, 5.44, 14.98], [-0.01, 5.0, 18.77], [-5.76, 2.67, 17.56], [-5.57, 3.08, 33.57], [-2.16, 3.08, 33.57], [-0.01, 1.86, 32.45], [-3.87, 4.9, 32.34], [-1.94, 4.6, 32.32], [-5.79, 4.6, 32.32], [-0.01, 4.3, 32.3], [-3.87, 1.89, 32.19], [-6.01, 0.67, 31.07], [-1.72, 0.67, 31.07], [-5.57, 3.4, 30.74], [-2.16, 3.4, 30.74], [-0.01, 4.62, 29.62], [-3.87, 1.58, 29.51], [-1.94, 1.88, 29.49], [-5.79, 1.88, 29.49], [-0.01, 2.18, 29.47], [-3.87, 4.58, 29.37], [-6.01, 0.36, 28.24], [-1.72, 0.36, 28.24], [-5.57, 3.08, 27.91], [-2.16, 3.08, 27.91], [-0.01, 1.86, 26.79], [-3.87, 4.9, 26.69], [-1.94, 4.6, 26.67], [-5.79, 4.6, 26.67], [-0.01, 4.3, 26.65], [-3.87, 1.89, 26.54], [-6.01, 0.67, 25.42], [-1.72, 0.67, 25.42], [-5.57, 3.4, 25.09], [-2.16, 3.4, 25.09], [-0.01, 4.62, 23.97], [-3.87, 1.58, 23.86], [-1.94, 1.88, 23.84], [-5.79, 1.88, 23.84], [-0.01, 2.18, 23.82], [-3.87, 4.58, 23.71], [-6.01, 0.36, 22.59], [-1.72, 0.36, 22.59], [-5.57, 3.08, 22.26], [-2.16, 3.08, 22.26], [-0.01, 1.86, 21.14], [-3.87, 4.9, 21.03], [-1.94, 4.6, 21.01], [-5.79, 4.6, 21.01], [-0.01, 4.3, 20.99], [-3.87, 1.89, 20.89], [-6.01, 0.67, 19.76], [-1.72, 0.67, 19.76]], "relaxed_positions_A": [[-3.87, 0.01, 7.09], [-1.94, 2.73, 6.75], [-3.86, 2.73, 9.57], [-1.93, 0.0, 9.63], [-3.85, 0.0, 12.31], [-1.93, 2.72, 12.31], [-3.85, 2.74, 15.11], [-1.92, 5.45, 14.9], [-3.85, 4.72, 19.44], [-1.92, 2.68, 17.7], [-0.01, 0.01, 7.09], [-5.79, 2.73, 6.75], [-0.01, 2.73, 9.57], [-5.78, 0.0, 9.63], [0.0, 0.0, 12.31], [-5.78, 2.72, 12.31], [0.0, 2.74, 15.1], [-5.78, 5.45, 14.9], [0.0, 4.99, 19.15], [-5.78, 2.68, 17.7], [-5.56, 2.92, 34.26], [-2.15, 2.92, 34.26], [-0.0, 1.7, 33.14], [-3.86, 4.74, 33.03], [-1.93, 4.44, 33.01], [-5.78, 4.44, 33.01], [-0.0, 4.14, 32.99], [-3.86, 1.73, 32.88], [-6.0, 0.51, 31.76], [-1.71, 0.51, 31.76], [-5.56, 3.23, 31.43], [-2.15, 3.23, 31.43], [-0.0, 4.45, 30.31], [-3.86, 1.41, 30.2], [-1.93, 1.71, 30.18], [-5.78, 1.71, 30.18], [-0.0, 2.01, 30.16], [-3.86, 4.42, 30.06], [-6.0, 0.19, 28.93], [-1.71, 0.19, 28.93], [-5.56, 2.92, 28.6], [-2.15, 2.92, 28.6], [-0.0, 1.7, 27.48], [-3.86, 4.74, 27.38], [-1.93, 4.44, 27.36], [-5.78, 4.44, 27.36], [-0.0, 4.14, 27.34], [-3.86, 1.73, 27.23], [-5.99, 0.52, 26.12], [-1.73, 0.52, 26.12], [-5.56, 3.26, 25.78], [-2.15, 3.26, 25.78], [-0.0, 4.46, 24.69], [-3.86, 1.45, 24.51], [-1.91, 1.7, 24.56], [-5.8, 1.7, 24.56], [-0.01, 1.98, 24.6], [-3.86, 4.39, 24.3], [-5.96, 0.2, 23.27], [-1.75, 0.2, 23.27], [-5.71, 2.9, 22.95], [-2.01, 2.9, 22.95], [-0.01, 1.52, 22.1], [-3.86, 4.7, 21.66], [-1.8, 4.24, 21.42], [-5.91, 4.24, 21.42], [-0.0, 3.45, 20.71], [-3.86, 1.66, 22.0], [-5.8, 0.4, 20.03], [-1.9, 0.4, 20.03]], "largest_force_eV_per_A": 0.062}, "notes_on_the_results": {"warnings": ["The joined cell has rearranged, moving an atom of Th in ThTe by 1.8 Å, and another search could end elsewhere."]}, "run_times": ["structure search with the learned potential PET-MAD and D3 (70 atoms): 155 s on 16 vCPUs (AMD EPYC).", "r²SCAN+rVV10 relaxation of a slab in our DFT code, 5 runs (70 atoms): 2,946 to 5,926 s each on 16 vCPUs (AMD EPYC, Intel Xeon).", "r²SCAN+rVV10 single point of a slab in our DFT code, 7 runs (20 to 70 atoms): 32 to 2,391 s each on 16 vCPUs (AMD EPYC, Intel Xeon).", "r²SCAN+rVV10 relaxation of a slab in our DFT code, 6 runs (20 to 70 atoms): 25 to 2,689 s each on 16 vCPUs (AMD EPYC, Intel Xeon).", "r²SCAN+rVV10 relaxation of a slab in our DFT code (70 atoms): 953 s on 16 vCPUs (AMD EPYC)."]}